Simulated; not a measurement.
{"formula": "RbGaH2", "space_group": "Pnma", "property": "refractive index and optical absorption", "method": {"name": "r²SCAN by independent particles, moved to HSE06's gap, without excitons, local fields, phonons or spin–orbit coupling", "program": "dft", "known_error": "In our tests on 54 crystals with direct gaps over 1.2 eV, it missed the refractive index measured below the gap by 3% on average, while Abbe numbers were about a quarter too high, and absorption near the edge was often only half the measured."}, "notes": ["The onsets share the error of HSE06's gap. In our tests on 150 semiconductors to which it gave 1 to 4 eV, HSE06 missed the measured gap by 0.3 eV on average, and was up to about 1 eV too narrow in ionic ones.", "Coordinates of k are in the reciprocal axes of the conventional cell.", "The remaining notes are on the crystal's structure and ground state.", "The gap in r²SCAN is typically 20 to 30% too narrow, by our tests."], "values": {"refractive_index_at_long_wavelengths": 2.17, "electronic_permittivity": 4.73, "refractive_index_at_589_nm": 2.83, "refractive_index_at_589_nm_by_polarisation": {"along a": 2.04, "along b": 3.97, "along c": 2.01}, "birefringence_at_long_wavelengths": 0.67, "birefringence_at_589_nm": 1.967, "abbe_number": null, "onset_of_direct_absorption_at_1_per_μm_eV": 2.2, "onset_above_band_gap_eV": 0.1, "onset_of_direct_absorption_at_10_per_μm_eV": 2.25, "direct_absorption_at_589_nm_per_μm": 0, "efficiency_of_an_ideal_solar_cell_0.5_μm_thick_by_direct_absorption_percent": 17.6}, "structure": {"cell": {"a": 7.464, "b": 4.488, "c": 9.462}, "sites": [["Rb", "4c", 0.1235, 0.25, 0.1746], ["Ga", "4c", 0.0629, 0.25, 0.5342], ["H", "4c", 0.1003, 0.25, 0.7057], ["H", "4c", 0.2757, 0.25, 0.4821]], "relaxed_in": "r²SCAN", "starting_structure": "a measured one, of the deuterated compound, from the Crystallography Open Database"}, "ground_state": {"method": "r²SCAN", "program": "dft", "energy_above_hull_meV_per_atom": 0, "magnetic_order": "none"}, "notes_on_the_results": {"notes": ["Every transition is moved up by 0.34 eV, which makes the least direct gap 2.20 eV, as in HSE06. The band gap in HSE06 is 2.11 eV, and without phonons nothing is absorbed between the two.", "The transition across r²SCAN's least direct gap, at a point near k = (0.42, 0, 0), is allowed: its Kane energy 2|p|²/m is 5.67 eV, as a mean over polarisations (0.00 along a, 17 along b and 0.00 along c). Another strong transition lies only 0.11 eV higher, and isn't counted.", "Some polarisation reaches 1 per μm at 2.20 eV, and at 3.51 eV all of them do, a spread of 1.31 eV. By axis, it is first reached at 3.27 eV along a, 2.20 eV along b and 3.51 eV along c.", "Up to 9 eV, the mean ε₂, smoothed, has peaks of 6.3 at 2.5 eV, 4.9 at 5.0 eV and 4.9 at 6.0 eV.", "The mean index doesn't rise from 656 nm to 486, where it is 2.54 and 2.47, so it has no Abbe number.", "Sunlight (AM1.5G) offers 12.4 mA/cm² above the band gap of 2.11 eV, of which a film 500 nm thick on a mirror, with no reflection at its front, absorbs 10.6 by direct transitions. With only the radiative loss of a perfect absorber with that gap, a film's efficiency would be 17.6%."]}, "run_times": {"this_property": ["HSE06 single point with band energies (16 atoms, 45 k-points, bands at 6 k-points): 21 s on 16 vCPUs (AMD EPYC).", "r²SCAN single point with independent-particle optics, 2 runs (16 atoms, 60 k-points): 16 s (1 k-point for the optics, 26 empty bands) and 6.1 min (62 empty bands) on 4 vCPUs (AMD EPYC).", "Together these used 31 vCPU-minutes."]}}